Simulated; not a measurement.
{"formula": "RbNp2Br11", "space_group": "Ibam", "property": "Bader charges", "method": {"name": "r²SCAN+U (U = 1 eV on Np), with Bader's analysis of the density", "program": "our DFT code", "known_error": "In our tests on over 100 crystals, our DFT code's and VASP's mean charges of an element differed by 0.01 e in the median, and by about 0.3 e at most, in perchlorates, where our DFT code's match a calculation with all the electrons."}, "notes": ["Sites are numbered by element in the order of the structure's list, and are given only where an element's atoms differ by 0.05 e or more.", "A Bader charge is not an oxidation state: in a salt it's usually smaller, and in an alloy it also counts how the atoms share the space.", "Our own script averages the atoms' charges, and gives any maximum of the density on a bond between two like atoms of a non-metal or metalloid to those atoms.", "The values leave out spin–orbit coupling.", "The remaining notes are on the crystal's structure and ground state.", "The ground state's moments on neptunium are the spins alone, without the orbital moments that spin–orbit coupling brings. The real moments on neptunium, and their order, may be quite different, or they may vanish.", "r²SCAN+U can choose the wrong magnetic order, or give one to a crystal that really has none."], "values": {"mean_charges_e": {"Rb": 0.9, "Np": 2.16, "Br": -0.47}, "charges_of_unlike_sites_e": {"Br1": -0.56, "Br2": -0.44, "Br3": -0.47, "Br4": -0.48}, "mean_basin_volumes_Å3": {"Rb": 31.7, "Np": 18.7, "Br": 40.6}}, "structure": {"cell": {"a": 12.946, "b": 13.187, "c": 14.393}, "sites": [["Rb", "4a", 0, 0, 0.25], ["Np", "8j", 0.1516, 0.3402, 0], ["Br", "4d", 0.5, 0, 0], ["Br", "8j", 0.212, 0.693, 0], ["Br", "16k", 0.0429, 0.2413, 0.1301], ["Br", "16k", 0.2441, 0.0597, 0.3684]], "relaxed_in": "r²SCAN+U (U = 1 eV on Np)", "starting_structure": "a calculated one from the Alexandria database"}, "ground_state": {"method": "r²SCAN+U", "program": "our DFT code", "energy_above_hull_meV_per_atom": 121, "magnetic_order": "antiferromagnetic"}, "notes_on_the_results": {"notes": ["The basins leave out 16% of the cell, where the density is under 0.001 electrons per bohr³."]}, "run_times": {"this_property": ["Our DFT code, r²SCAN+U single point with Bader charges (28 atoms, 32 k-points, spin-polarised): 3.7 min on 16 vCPUs (Intel Xeon)."]}}